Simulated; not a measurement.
{"material": "amorphous Ni₅₀Ti₅₀", "nominal_atomic_percent": {"Ni": 50, "Ti": 50}, "how_its_cells_were_made": "The learned potential PET-MAD-S 1.6 cooled 6 melts of about 100 atoms (starting temperature 1600 to 1700 K) at 13 to 14 K/ps, with its pressure corrected to DFT's, to 45% of their starting temperature, and then to 300 K in a few ps. VASP, in r²SCAN at one k-point, without spin, then relaxed each glass's atoms and volume at 0 K. So fast a quench leaves more disorder than a real glass has, and the composition may really crystallise or unmix.", "cells": 6, "density": {"method": "The volume that VASP's r²SCAN gave after the learned potential's quench.", "known_error": "Against 31 measured amorphous metals it was 3% high on average, and its root-mean-square error in a change was 9%.", "g_per_cm3": 6.54}, "resistivity": {"method": "Calculated by the Kubo–Greenwood formula, in r²SCAN without spin, by our plane-wave PAW DFT code, at 500 eV on a shifted 3×3×3 mesh. The formula's delta function is broadened to a half-width of 0.1 eV at 1/e of its height. The cells' conductivities are averaged over the axes and then over the cells. The structure is VASP's relaxed one, with no thermal motion, so the temperature enters only by the Fermi function. Spin–orbit coupling, localisation beyond the cell, and a real sample's impurities, voids and surfaces are left out.", "known_error": "It narrowly missed our bar on 93 measured amorphous metals with under 40% of Mn, Fe and Co. It was about 10% low on average, and the root-mean-square error of the logarithm was 26% (32% among films), against 53% for one constant. By a split made afterwards, the 71 that are based on transition metals give 21% against 28%, with 83% of clearly different pairs in the right order, where our bar is 85%. All ten that measure over 300 µΩ cm came out at 0.4 to 0.7 of that. Only one of the 93 held nitrogen, and none was a boride or phosphide of an early transition metal.", "numerical_tests": "In tests on other cells, a 4×4×4 mesh moved seven resistivities by −2 to +7%. In PBEsol, 200 atoms moved three glasses' by about 1%, and raised a better conductor's by 19%. Our own sum on VASP's matrix elements agreed within 3% in three cells, in r²SCAN and PBEsol.", "cautions": ["Some of these results are doubtful; see the notes after them."], "at_300_k_microohm_cm": 213.0, "its_standard_error_over_the_cells": 5.0, "by_cell_microohm_cm": {"1": 231.0, "2": 218.0, "3": 220.0, "4": 208.0, "5": 201.0, "6": 203.0}, "at_other_broadenings_microohm_cm": {"0.05 eV": 225.0, "0.2 eV": 204.0, "0.4 eV": 188.0}, "notes_on_the_results": {"cautions": ["In cells 1, 2, 3, 4 and 6, the program found no broadening at which the conductivity is level at 300 K.", "The ten checked alloys that were calculated at over 200 µΩ cm came out at 0.5 to 1.4 of their measured values, and mostly too low."]}}, "thermal_conductivity": {"method": "The electrons' part is from the same Kubo–Greenwood sums, in r²SCAN without spin, by our plane-wave PAW DFT code. The vibrations' part is by the harmonic theory of Allen and Feldman, in r²SCAN without spin, by our plane-wave PAW DFT code. That relaxed the atoms of cells 1 and 2 again, and found the force constants by perturbation theory, at 500 eV and Γ with the levels smeared by 0.2 eV. They were interpolated to 4×4×4 wavevectors, and the theory's delta function was given a standard deviation of 0.61 to 0.62 meV. The structure is frozen at every temperature. Anharmonicity and the long free paths of sound waves are left out.", "known_error": "It failed our check on 17 totals from laboratories, with a root-mean-square error of the logarithm of 44%, against 42% for a guess from one resistivity for all. Without one paper's three Fe–Sn films, whose values are indirect, those are 27 and 39%. By a split made afterwards, the seven non-magnetic ones, all bulk glasses of Zr or Pd, give 9 and 15%, but are too few to judge by. The electrons' part has the resistivity's error. In five non-magnetic glasses the vibrations' part was 0.4 to 0.8 of what the measured total leaves after the Wiedemann–Franz law. Only room temperature was compared.", "total_at_300_k_w_per_m_k": 4.33, "electrons_part_at_300_k_w_per_m_k": 3.48, "their_lorenz_number_v2_per_k2": 2.47e-08, "vibrations_part_at_300_k_w_per_m_k": 0.85, "total_by_temperature_w_per_m_k": {"100 K": 1.74, "150 K": 2.45, "200 K": 3.1, "250 K": 3.72, "300 K": 4.33, "400 K": 5.55, "500 K": 6.8, "600 K": 8.08}}, "thermopower": {"method": "The same Kubo–Greenwood sums, in r²SCAN without spin, by our plane-wave PAW DFT code.", "known_error": "It isn't converged in the mesh or the broadening, and halving or doubling that flipped its sign in about a third of 270 alloys. In three papers' nine glasses, eight of them based on Ca or Ga, its sign was right, and its root-mean-square error was 4 µV/K, against 6 for guessing zero. It didn't follow their changes with composition.", "at_300_k_microvolt_per_k": 4.1, "its_standard_error_over_the_cells": 2.0, "at_other_broadenings_microvolt_per_k": {"0.05 eV": 3.8, "0.2 eV": 2.6}}, "density_of_states": {"method": "Our sums over the same levels, in r²SCAN without spin, by our plane-wave PAW DFT code, each broadened by exp(−x²/s²) with s = 0.15 eV, and counting both spins.", "known_error": "It wasn't checked against measurements. A measured Sommerfeld coefficient is larger than the bare one, by the electrons' coupling to vibrations and spins.", "at_the_fermi_level_per_ev_and_atom": 0.87, "bare_sommerfeld_coefficient_mj_per_k2_and_mole_of_atoms": 2.1, "by_depth_below_the_fermi_level_per_ev_and_atom": {"0.5 eV": 0.93, "1 eV": 0.92, "1.5 eV": 1.5, "2 eV": 2.03, "2.5 eV": 2.1, "3 eV": 2.07, "3.5 eV": 1.58, "4 eV": 1.09, "4.5 eV": 0.41, "5 eV": 0.23, "5.5 eV": 0.19, "6 eV": 0.16, "6.5 eV": 0.1, "7 eV": 0.1, "7.5 eV": 0.05, "8 eV": 0.03}}, "thermodynamics": {"method": "Our harmonic sums over the modes of cells 1 and 2, in r²SCAN without spin, by our plane-wave PAW DFT code, at constant volume and with no part for electrons or spins.", "known_error": "They weren't checked against measurements. They leave out anharmonicity, expansion, the glass transition and the configurational entropy.", "heat_capacity_j_per_g_k": {"100 K": 0.267, "150 K": 0.354, "200 K": 0.397, "250 K": 0.421, "300 K": 0.434, "400 K": 0.448, "500 K": 0.455, "600 K": 0.459}, "vibrational_entropy_at_300_k_j_per_k_and_mole_of_atoms": 30.7, "zero_point_energy_mev_per_atom": 35.0}, "run_times": ["r²SCAN ground state and Kubo–Greenwood sums in our DFT code, 6 runs (100 atoms): 275 to 324 s each on 16 vCPUs (AMD EPYC).", "r²SCAN relaxation, perturbation theory and Allen–Feldman sums in our DFT code, 2 runs (100 atoms): 803 to 819 s each on 16 vCPUs (AMD EPYC)."]}